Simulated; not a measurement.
{"film": "amorphous InGaZnO₄ of low density (5.24 g/cm³)", "defect": "a proton", "series": "Protons in whole cells of amorphous In–Ga–Zn oxides, from film to film", "method": "Plane-wave PAW DFT in our DFT code, at the one k-point (¼, ¼, ¼) and at the film's own fixed lattice. r²SCAN found the structures, with the middle of a smooth cutoff at 330 eV in the searches and then at 540 eV. HSE06, DD-PBE0 and HISS are single points at those structures, at 510 eV. DD-PBE0 has 1/ε∞ = 0.307 of exact exchange, by the film's calculated ε∞, and HISS is a double range-separated hybrid. An even number of electrons was relaxed without spin, and then tested for a lower magnetic state in r²SCAN, but not in the hybrids. \"HSE06, relaxed\" has each structure converged again in HSE06. The search alone was at the k-point (½, ½, ½). A site is named by the metals about its O in the perfect film. The proton was relaxed from three starts on every O, and from more on the lower ones, with no anneal of the film. The hydride was relaxed in holes throughout the cell, and again about the lowest. A minimum or a hop wasn't kept if its atoms that move over 0.5 Å are 20 or more, and form a chain across the cell, and so join their own images. A glass can relax for good when it's disturbed. So at low or limiting minima the defect was undone and the film relaxed, and any gain of over 0.05 eV was added back there, and at each minimum that is nearer to that film than to the first. That test can miss a gain, so a low site may still owe some of its depth to one. It can also find a gain that a form hadn't taken, which puts that form too high. At −1, H was also searched throughout the cell as a hydroxyl beside two electrons that metals trap, mostly by drawing two metals together as the O between them made way. That search was at (¼, ¼, ¼), and passed over any form whose undoing left the glass itself lower. Each such form has its own correction for images. It had no hops, so how fast it arises is unknown. Hops between those minima were then tried in rounds, the likeliest to carry the flow first, by nudged elastic bands or from guessed saddles, and each saddle was converged and relaxed down both sides. It gets the lesser of their gains, and lies no lower than either. A converged elastic band also joins its own ends, at its top, and a low one that failed to was run longer, with twice the images. A band can step over a narrow saddle or a gain, or pass through a minimum or a hop that spans the cell, and so may join its ends too low. The search paired only minima whose O lie within 3.5 Å in the perfect film, and tried at most two hops between two O. But the film can shift two O together, so a last stage also allowed pairs whose O lie further apart, and any hop that was guessed to be low. It tried those that were likely to lower the way across, in up to six rounds. The long-range barrier is the top of the lowest way that was found from a site to its own periodic image, over the cell's lowest site, without the zero-point energy. The diffusivity D is that of one defect in equilibrium on the whole periodic network, as the mean of three axes. The search aims at the lowest way in any direction, so D is often that of one channel, which repeats from cell to cell. Rates are from harmonic transition-state theory with quantum modes and no thermal expansion, times Skodje and Truhlar's tunnelling factor for a parabolic barrier. A prefactor is one saddle's rate divided by exp(−barrier/kT), so it includes the zero-point energy, which the barrier leaves out. Every method's rate has r²SCAN's prefactor, in which any other mode within 15 cm⁻¹ of zero counts as 15. The modes are the whole cell's, at the search's settings. A site's share of the time includes its vibrations' free energy, and a rate from the lowest site counts only for that site's share. Only the sites and saddles that matter most were converged at 540 eV, and have their own hybrids and modes. The rest keep the search's energies, moved as those moved on average, though a hybrid can reorder them by a few tenths of an eV. A linear fit of ours, of the hybrids' energies to interatomic distances, then picked any further minima of charge +1 that a hybrid might put under the lowest, and up to three of those were converged too. One was passed over if it lay in another relaxed film, or if its own or a neighbour's undoing showed a gain in r²SCAN, or by that fit one of over half its depth in a hybrid. No value is the fit's. It also picked saddles to converge, where their assumed heights made a hybrid's way across seem too low or too high. A step's free energy is never taken as lower than that of either end. Where unconverged minima more than halved D in that way, the weightiest were converged too. A missed hop would make D too low, and a missed deeper site too high. A real film also has rarer and deeper sites than one cell, and other defects that trap, so fewer defects should move more slowly there. A formation energy has the Fermi level at the same method's conduction edge, with the atoms at rest, counts O from ½O₂ and H from ½H₂, and has Kumagai and Oba's correction for a charge's images, as the mean over the cell's converged structures at that charge. The level is the Fermi level at which the lowest forms that were found at the two charges tie, wherever they lie in the cell. It's counted from that edge, so one in the gap is negative. D at the edge is for the Fermi level at the conduction edge, if the proton freely becomes the cell's lowest hydride or, where that was searched, its lowest hydroxyl beside two trapped electrons, which are assumed not to move. It counts H's own three modes in each. A hydride can in fact hop, which may raise it by several decades where the (+1/−1) level is in the gap, while a lower form at −1 would lower it. In, Ga and Zn count as bonded to O within 2.65, 2.35 and 2.5 Å, and to H within 2.45, 2.2 and 2.25. A bond to O is broken or made if it passes that by 0.15 Å on both sides.", "film's_making": "The film is modelled by 8 cubic, periodic and stoichiometric cells of 168 atoms, with no surface and no hydrogen of their own. A learned potential cooled each from a melt, at 10 K/ps from 1,900 to 700 K, in a swollen box that it then released, which left it less dense, with wider voids. r²SCAN relaxed the cells to zero pressure, though a cube keeps a shear stress of about 1 GPa, and aged them: it put a vacancy (neutral, and +2) or a proton at each O, or a hydride beside each metal atom, relaxed, undid that and relaxed again, and kept any form that was over 0.04 eV lower with no O–O or metal–metal bond. A wider search can still find lower ones. A sputtered or ALD film isn't made so, and its structure may differ.", "known_errors": "In six cells of different compositions, r²SCAN's search went on with more starts at every O and about 70% more hops, but within its limits on which minima it pairs. That moved the barrier by at most 0.04 eV (3%), and D at 300 °C by at most 0.4 of a decade. An anneal by a learned potential, of 32 ps at up to 900 K, then led to a deeper site in two, by 0.12 and 0.18 eV (9 and 15% of the barrier, and about a decade in D), or in all six, by up to 0.5, if changes that span the cell count. In 14 cells the lowest site and the two weightiest saddles were converged again in a cell eight times as large, in r²SCAN at the lower cutoff and with no new search. The heights of 27 saddles moved by 0.12 eV (root mean square; 9% of the mean barrier), and by up to 0.3, while 1 didn't converge. None of those cells was of lowered density. Some of a site's depth in a hybrid may be a gain of the film's that r²SCAN lacks. The remaining tests were of single hops in such films. At the full cutoff and with opposite finite differences, 12 hops' r²SCAN prefactors moved by 0.08 of a decade (root mean square; 20%), but the harmonic approximation itself wasn't tested. At the same structures, 31 r²SCAN barriers differed in VASP by 0.05 eV (root mean square; 6%). Against the RPA at the same structures, 36 barriers of defects with H were on average 12% lower in r²SCAN, and 7 to 8% in HSE06 and DD-PBE0, while HISS's scattered by 12%. For 24 of bare vacancies, the root mean square difference was 5% in HSE06 and DD-PBE0, 10% in r²SCAN and 14% in HISS.", "lab_check": "For H⁺ in crystalline In₂O₃, HSE06's diffusivity at 450 °C was 6 times the measured one, within our bar of 30 times, but its activation energy was 44% (0.21 eV) too high, which misses our bar of 25%. In amorphous InGaZnO₄, HSE06's diffusivity (a geometric mean of eight cells) was off from four measured ones by a factor of 12 (from the logarithms' root mean square), within the bar of 30, being about 12 times too low at 100 °C and 19 times too high at 400. Its activation energy was 54% (0.44 eV) over the slope through those four, which misses the bar of 25%, and the other methods' were 46 to 68% over. The search was widened after the first comparison, in which HSE06 had a factor of 14 and 61%. The four are from one study, by way of a later paper's figure, of films rich in H whose ratio we took to be 1:1:1, and don't lie on one line: deuterium's slope up to 200 °C is 0.89 eV, and H's from 300 °C is 1.29. In crystalline ZnO, where we set no bar as measured slopes disagree, HSE06's diffusivity at 300 °C was about 85 times two measured ones, which traps may lower. Models of films' anneals and transistors' drift that were built on like calculations have missed their tests against measurements.", "cell": {"name": "cell 4", "atoms": "In24 Ga24 Zn24 O96", "side_Å": 13.5, "film's_density_g/cm³": 5.24, "defects_per_cm³": "4e+20"}, "search": "432 relaxations and 360 tried hops gave 332 minima and 324 saddles that were kept. Of those, 7 sites and 9 tops were converged at 540 eV and kept, which in r²SCAN at 300 °C have 99% of the defect's time and 83% of the resistance. The main ones are given.", "lowest_sites": [{"site": "O 140 (In2Zn)", "hydrogen": [{"nearest_O_Å": 0.98, "next_O_Å": 1.83, "between_those_O_Å": 2.79, "nearest_O's_metals": "In at 2.11 Å (6 O), In at 2.14 Å (5 O)", "Bader_charge_e": 0.62}], "film's_change": {"furthest_move": "Zn by 2.07 Å", "move_over_0.5_Å": "2 Zn and 1 O", "bonds_broken": "1 In–O and 4 Zn–O", "bonds_made": "3 Zn–O"}, "over_the_lowest_eV": {"r²SCAN": 0.0, "HSE06": 0.0, "DD-PBE0": 0.0, "HISS": 0.0, "HSE06, relaxed": 0.0}, "share_of_the_defect's_time_in_r²SCAN": {"100 °C": "93%", "400 °C": "68%"}}, {"site": "O 114 (In2Zn2)", "hydrogen": [{"nearest_O_Å": 0.989, "next_O_Å": 1.78, "between_those_O_Å": 2.75, "nearest_O's_metals": "Zn at 2.12 Å (4 O), In at 2.19 Å (5 O), In at 2.27 Å (5 O)", "Bader_charge_e": 0.61}], "film's_change": {"furthest_move": "Zn by 1.01 Å", "move_over_0.5_Å": "1 Zn and 1 O", "bonds_broken": "2 Zn–O", "bonds_made": "1 Zn–O"}, "over_the_lowest_eV": {"r²SCAN": 0.07, "HSE06": 0.05, "DD-PBE0": 0.05, "HISS": 0.05, "HSE06, relaxed": 0.08}, "share_of_the_defect's_time_in_r²SCAN": {"100 °C": "4%", "400 °C": "8%"}}], "lowest_way_across_in_r²SCAN": {"steps": 14, "sites": "O 89 (In3), O 83 (InGaZn), O 146 (In2GaZn), O 143 (InZn2), O 128 (In4), O 140 (In2Zn), O 89 (In3)"}, "limiting_steps": [{"step": "the proton moves to another O", "top": "a saddle", "sites": ["In2Zn", "In3"], "H_moves_Å": 1.46, "film's_change": {"furthest_move": "In by 0.36 Å"}, "hydrogen": [{"nearest_O_Å": 1.168, "next_O_Å": 1.31, "between_those_O_Å": 2.37, "nearest_O's_metals": "In at 2.11 Å (5 O), In at 2.15 Å (5 O), In at 2.26 Å (5 O)", "Bader_charge_e": 0.6}], "atoms_within_3.5_Å_of_the_moving_H_xyz": "H 0.00 0.00 0.00; O 0.45 0.91 0.57; O 0.03 -0.72 -1.09; In 0.74 1.26 -1.53; In 1.69 -0.41 1.65; O 0.38 -2.07 1.57; O 2.48 -1.44 -0.11; Zn -1.40 -1.67 -1.92; In 0.94 -2.70 -0.72; In -1.68 -2.36 1.44; O -0.98 1.75 -2.59; In 0.21 2.41 2.25; O -1.36 -3.12 -0.51; O -3.14 -1.05 1.06", "imaginary_wavenumber_cm⁻¹": 955, "over_the_lowest_site_eV": {"r²SCAN": 1.28, "HSE06": 1.32, "DD-PBE0": 1.34, "HISS": 1.45, "HSE06, relaxed": 1.34}, "prefactor_from_r²SCAN's_lowest_site_THz": {"100 °C": 28.0, "200 °C": 11.0, "300 °C": 6.5, "400 °C": 4.5}, "share_of_the_network's_resistance_in_r²SCAN": {"100 °C": "37%", "400 °C": "47%"}, "sets_the_barrier_in": ["r²SCAN", "HSE06", "DD-PBE0", "HISS", "HSE06, relaxed"]}, {"step": "the proton turns on its O", "top": "a saddle", "sites": ["In3"], "H_moves_Å": 2.83, "film's_change": {"furthest_move": "O by 0.92 Å", "move_over_0.5_Å": "1 O"}, "hydrogen": [{"nearest_O_Å": 0.97, "next_O_Å": 2.15, "between_those_O_Å": 2.87, "nearest_O's_metals": "In at 2.12 Å (5 O), In at 2.13 Å (5 O)", "Bader_charge_e": 0.6}], "atoms_within_3.5_Å_of_the_moving_H_xyz": "H 0.00 0.00 0.00; O 0.20 -0.95 0.01; O -1.63 1.07 0.89; In -0.29 0.45 2.27; O 0.64 1.28 -1.97; In 0.25 -1.29 -2.10; O 1.08 1.77 1.39; Zn 0.83 2.52 -0.51; In 1.09 -2.42 1.24; O -1.49 -0.45 -2.87; O 0.57 -1.29 2.97", "imaginary_wavenumber_cm⁻¹": 489, "over_the_lowest_site_eV": {"r²SCAN": 1.26, "HSE06": 1.3, "DD-PBE0": 1.29, "HISS": 1.36, "HSE06, relaxed": 1.32}, "prefactor_from_r²SCAN's_lowest_site_THz": {"200 °C": 15.0, "300 °C": 14.0, "400 °C": 14.0}, "share_of_the_network's_resistance_in_r²SCAN": {"100 °C": "34%", "400 °C": "8%"}}, {"step": "the proton moves to another O", "top": "a saddle", "sites": ["InGaZn", "InGaZn"], "H_moves_Å": 1.55, "film's_change": {"furthest_move": "O by 0.20 Å"}, "hydrogen": [{"nearest_O_Å": 1.234, "next_O_Å": 1.26, "between_those_O_Å": 2.35, "nearest_O's_metals": "Ga at 1.94 Å (5 O), Zn at 2.11 Å (4 O), In at 2.15 Å (5 O)", "Bader_charge_e": 0.61}], "atoms_within_3.5_Å_of_the_moving_H_xyz": "H 0.00 0.00 0.00; O -1.22 -0.19 0.05; O 0.95 0.51 0.65; Ga -0.77 0.86 1.62; Zn 2.25 -0.54 1.75; In 1.95 2.22 -0.21; Zn -2.39 -1.50 1.21; In -2.77 0.32 -1.35; O -1.03 2.62 1.47; O -0.02 0.44 3.28; O -1.56 -0.13 -3.07; O 2.63 1.23 -1.94", "imaginary_wavenumber_cm⁻¹": 1264, "over_the_lowest_site_eV": {"r²SCAN": 1.38, "HSE06": 1.47, "DD-PBE0": 1.55, "HISS": 1.75, "HSE06, relaxed": 1.5}, "prefactor_from_r²SCAN's_lowest_site_THz": {"100 °C": 210.0, "200 °C": 50.0, "300 °C": 23.0, "400 °C": 14.0}, "share_of_the_network's_resistance_in_r²SCAN": {"100 °C": "10%", "400 °C": "9%"}}], "long-range_barrier_eV": {"r²SCAN": 1.28, "HSE06": 1.32, "DD-PBE0": 1.34, "HISS": 1.45, "HSE06, relaxed": 1.34}, "its_range_across_methods": {"eV": 0.17, "percent_of_their_mean": 13}, "that_barrier_plus_the_lowest_site's_formation_energy_eV": {"r²SCAN": 0.12, "HSE06": 0.37, "DD-PBE0": 0.9, "HISS": 0.77, "HSE06, relaxed": 0.4}, "level_(+1/−1)_between_the_lowest_forms,_with_H⁻_alone_at_−1,_from_the_conduction_edge_eV": {"r²SCAN": 0.89, "HSE06": 0.68, "DD-PBE0": 0.16, "HISS": 0.37, "HSE06, relaxed": 0.66}, "that_level_with_the_lower_of_H⁻_and_a_hydroxyl_beside_two_trapped_electrons_eV": {"r²SCAN": 0.47, "HSE06": 0.28, "DD-PBE0": -0.21, "HISS": 0.03, "HSE06, relaxed": 0.25}, "methods_agree_on_that_one's_sign": false, "diffusivity": {"100 °C": {"log10_of_D_in_cm²/s": {"r²SCAN": -18.3, "HSE06": -18.8, "DD-PBE0": -19.0, "HISS": -20.5, "HSE06, relaxed": -19.1}, "range_in_decades": 2.2, "log10_of_D_at_the_edge": {"r²SCAN": -18.3, "HSE06": -18.8, "DD-PBE0": -24.7, "HISS": -20.5, "HSE06, relaxed": -19.1}, "proton's_over_deuteron's_in_r²SCAN": 3.4}, "200 °C": {"log10_of_D_in_cm²/s": {"r²SCAN": -14.9, "HSE06": -15.4, "DD-PBE0": -15.6, "HISS": -16.8, "HSE06, relaxed": -15.6}, "range_in_decades": 1.8, "log10_of_D_at_the_edge": {"r²SCAN": -14.9, "HSE06": -15.4, "DD-PBE0": -20.1, "HISS": -16.8, "HSE06, relaxed": -15.6}, "proton's_over_deuteron's_in_r²SCAN": 2.8}, "300 °C": {"log10_of_D_in_cm²/s": {"r²SCAN": -12.8, "HSE06": -13.1, "DD-PBE0": -13.3, "HISS": -14.3, "HSE06, relaxed": -13.3}, "range_in_decades": 1.6, "log10_of_D_at_the_edge": {"r²SCAN": -12.8, "HSE06": -13.1, "HSE06, relaxed": -13.3}, "proton's_over_deuteron's_in_r²SCAN": 2.4}, "400 °C": {"log10_of_D_in_cm²/s": {"r²SCAN": -11.2, "HSE06": -11.6, "DD-PBE0": -11.7, "HISS": -12.6, "HSE06, relaxed": -11.7}, "range_in_decades": 1.4, "log10_of_D_at_the_edge": {"r²SCAN": -11.2, "HSE06": -11.6, "DD-PBE0": -14.8, "HISS": -12.7, "HSE06, relaxed": -11.7}, "proton's_over_deuteron's_in_r²SCAN": 2.2}}, "Arrhenius_fit_of_D": {"activation_energy_eV": {"r²SCAN": 1.16, "HSE06": 1.21, "DD-PBE0": 1.21, "HISS": 1.31, "HSE06, relaxed": 1.24}, "log10_of_D0_in_cm²/s": {"r²SCAN": -2.5, "HSE06": -2.5, "DD-PBE0": -2.7, "HISS": -2.8, "HSE06, relaxed": -2.4}}, "notes": ["The defect was undone at 33 minima of charge +1, and the film gained under 0.05 eV at each.", "At 1 of the converged sites and tops the run in relaxed HSE06 failed or moved away, so the HSE06 single point stands in, plus the others' mean change on relaxing."], "run_times": ["rough r²SCAN relaxations of a search, in our DFT code, 31 runs (168 atoms): 8 to 20 s each on one H200.", "rough r²SCAN searches for saddles, from guesses or nudged elastic bands, with their descents, in our DFT code, 92 runs (169 atoms): 34 to 144 s each on one H200.", "rough r²SCAN searches for saddles, from guesses or nudged elastic bands, with their descents, in our DFT code, 28 runs (169 atoms): 25 to 105 s each on one H100.", "rough r²SCAN relaxations of a search, in our DFT code, 8 runs (168 atoms): 8 to 14 s each on one H100.", "r²SCAN relaxation and single point, in our DFT code, 2 runs (169 atoms): 13 to 18 s each on one H100.", "single points in HSE06, DD-PBE0, HISS, with the search for lower states, in our DFT code, 10 runs (169 atoms): 40 to 79 s each on one H200.", "HSE06 relaxation and single point, in our DFT code, 5 runs (169 atoms): 22 to 43 s each on one H200.", "the whole cell's rough r²SCAN force constants, by finite differences, in our DFT code, 10 runs (169 atoms): 117 to 248 s each on one H200.", "HSE06 relaxation and single point, in our DFT code, 2 runs (169 atoms): 25 s each on one H100.", "r²SCAN relaxation and single point, in our DFT code, 5 runs (169 atoms): 13 to 17 s each on one H200.", "the whole cell's rough r²SCAN force constants, by finite differences, in our DFT code, 6 runs (169 atoms): 133 to 157 s each on one H100.", "single points in HSE06, DD-PBE0, HISS, with the search for lower states, in our DFT code, 6 runs (169 atoms): 40 to 67 s each on one H100.", "r²SCAN saddle search and single point, in our DFT code, 4 runs (169 atoms): 14 to 20 s each on one H200.", "HSE06 saddle search and single point, in our DFT code, 3 runs (169 atoms): 37 to 41 s each on one H100.", "r²SCAN saddle search and single point, in our DFT code, 3 runs (169 atoms): 16 to 21 s each on one H100.", "HSE06 saddle search and single point, in our DFT code, 6 runs (169 atoms): 31 to 41 s each on one H200.", "the molecule H₂ in each method, in our DFT code (2 atoms): 47 s on one H200.", "r²SCAN saddle search and single point, in our DFT code, 2 runs (169 atoms): 350 to 384 s each on 8 vCPUs (Intel Xeon)."]}